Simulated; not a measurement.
{"formula": "ZrPo", "space_group": "P6_3/mmc", "property": "relaxed structure and formation energy", "method": {"name": "r²SCAN", "program": "our DFT code", "known_error": "On compounds other than oxides and halides in our tests, it missed measured formation enthalpies by 0.06 eV per atom and volumes by 1.6% on average."}, "notes": ["The values with spin–orbit coupling rest on a further run, with no atom moved. All the others leave it out. In our tests on six compounds, our DFT code and VASP differed by 0.01 eV per atom on average in the coupling's effect on the formation energy.", "The hull is built from a list of measured and predicted phases of these elements, in the same method. Most of those were relaxed by a learned potential and then loosely by DFT, which in a few left the potential's cell as it was.", "In our tests the cohesive energies of 22 transition metals missed by 0.4 eV per atom on average, and a compound carries its elements' errors in proportion.", "Without spin–orbit coupling, which lowers free atoms of Tl, Pb, Bi and Po, the cohesive energy is too high.", "The density takes Po's mass number as 209.", "The states at the Fermi level are averaged over about 0.1 eV.", "A real form can lie above another if it is made at high pressure or temperature. DFT can also misrank two forms, as r²SCAN puts rutile above anatase, and hcp Co above bcc.", "Nearly all the compounds of Po from which the hull is built are copies of like elements' compounds, so a missing competing phase is likelier than usual.", "Polonium has no stable isotope, so this crystal is radioactive."], "caution": "Some of these results are doubtful; see the notes after them.", "structure": {"cell": {"a": 3.837, "c": 8.207}, "sites": [["Zr", "2a", 0, 0, 0], ["Po", "2c", "1/3", "2/3", 0.25]], "relaxed_in": "r²SCAN", "before_relaxation": {"source": "a measured one from the Crystallography Open Database", "space_group": "P6_3/mmc", "cell": {"a": 4.031, "c": 6.907}, "sites": [["Zr", "2a", 0, 0, 0], ["Po", "2c", "1/3", "2/3", 0.25]]}}, "values": {"formation_energy_eV_per_atom": -0.509, "energy_above_hull_meV_per_atom": 212, "cohesive_energy_eV_per_atom": 4.44, "band_gap_eV": 0.0, "states_at_fermi_level_per_eV_per_atom": 0.33, "unenhanced_sommerfeld_coefficient_mJ_per_K2_per_mol_of_atoms": 0.79, "density_g_per_cm3": 9.53, "volume_Å3_per_atom": 26.16, "magnetic_order": "none", "formation_energy_with_spin_orbit_eV_per_atom": -0.389, "band_gap_with_spin_orbit_eV": 0.0, "states_at_fermi_level_with_spin_orbit_per_eV_per_atom": 0.33, "dimensions_of_bonding": 3, "is_polar": false, "nearest_neighbours_Å": {"Zr–Po": 3.02}, "neighbours": {"Zr": "6 Po at 3.02 Å [octahedron, angles 79 to 101°]", "Po": "6 Zr at 3.02 Å [trigonal prism]"}, "shortest_distances_of_other_pairs_Å": {"Zr–Zr": 3.84, "Po–Po": 3.84}, "lowest_mixture_of_other_formulas": [{"formula": "Zr5Po4", "space_group": "I4/m", "share_of_atoms": 0.75, "formation_energy_eV_per_atom": -0.646, "structure_is_by_analogy": true}, {"formula": "ZrPo2", "space_group": "P-3m1", "share_of_atoms": 0.25, "formation_energy_eV_per_atom": -0.768, "structure_is_by_analogy": true}], "energy_above_that_mixture_meV_per_atom": 167}, "measured": ["Measured at an unlisted temperature: a = 4.031 Å and c = 6.907 Å (Radiokhimiya 20, 684, 1978; COD 1530615). The relaxed volume is 7.7% larger.", "Measured: volume 24.30 Å³/atom (diffraction)."], "notes_on_the_results": {"notes": ["DFT reaches this structure both by itself and after a learned potential has taken the relaxation's first steps. No distortion of lower symmetry was looked for, except any that an order of spins or orbitals brings, so the crystal may be unstable against one.", "The crystal's relaxation moved far from the starting structure.", "Its volume ends 8% larger and its cell's c ends 19% longer than in the measured structure from which it began, which is beyond the usual error.", "The formation energy is relative to ω-Zr (lower in r²SCAN than its usual form) and simple cubic Po.", "The crystal lies 212 meV per atom above another structure of this formula, one built by analogy with a form of ZrS, in space group P4/nmm. That structure has a formation energy of −0.722 eV per atom and 28.7 Å³ per atom, and is listed with 4 atoms in its primitive cell. On its own mesh of k-points, that structure's gap is zero in r²SCAN.", "No lower state came from starting with parallel spins."]}, "run_times": {"relaxation_and_ground_state": ["Our DFT code, r²SCAN single point, 5 runs (4 atoms): from 3 s (405 k-points, light settings) to 16 s (405 k-points, spin-polarised, light settings) on 4 vCPUs (AMD EPYC), summing to 47 s.", "Our DFT code, r²SCAN relaxation, 4 runs (4 atoms): from 7 s (196 k-points, 2 steps) to 1.8 min (196 k-points, spin-polarised, 13 steps) on 4 vCPUs (AMD EPYC), summing to 4.1 min.", "Our DFT code, r²SCAN relaxation (4 atoms, 2,312 k-points, 8 steps): 38 s on 16 vCPUs (AMD EPYC).", "Our DFT code, r²SCAN single point with band energies (4 atoms, 500 k-points, bands at 185 k-points): 13 s on 4 vCPUs (AMD EPYC).", "Our DFT code, r²SCAN single point with density of states (4 atoms, 1,575 k-points): 14 s on 4 vCPUs (AMD EPYC).", "Our DFT code, r²SCAN+SOC single point with density of states (4 atoms, 1,575 k-points): 39 s on 16 vCPUs (AMD EPYC).", "Together these used 42 vCPU-minutes."]}}